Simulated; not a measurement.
{"formula": "Th6PSe3S2", "space_group": "C2/m", "property": "Bader charges", "method": {"name": "r²SCAN+rVV10, with Bader's analysis of the density", "program": "our DFT code", "known_error": "In our tests on over 100 crystals, our DFT code's and VASP's mean charges of an element differed by 0.01 e in the median, and by about 0.3 e at most, in perchlorates, where our DFT code's match a calculation with all the electrons."}, "notes": ["A Bader charge is not an oxidation state: in a salt it's usually smaller, and in an alloy it also counts how the atoms share the space.", "Our own script averages the atoms' charges, and gives any maximum of the density on a bond between two like atoms of a non-metal or metalloid to those atoms.", "Electrons between the atoms, as in an electride, count as an atom's unless the density has a maximum there.", "The values leave out spin–orbit coupling."], "values": {"mean_charges_e": {"Th": 1.72, "P": -2.1, "Se": -1.55, "S": -1.78}, "mean_basin_volumes_Å3": {"Th": 23.4, "P": 26.2, "Se": 28.1, "S": 23.9}}, "structure": {"cell": {"a": 7.063, "b": 12.299, "c": 7.282, "beta": 109.09}, "sites": [["Th", "4i", 0.2567, 0, 0.7697], ["Th", "8j", 0.2438, 0.1664, 0.2319], ["P", "2a", 0, 0, 0], ["Se", "2d", 0, 0.5, 0.5], ["Se", "4h", 0, 0.1651, 0.5], ["S", "4g", 0, 0.3328, 0]], "relaxed_in": "r²SCAN+rVV10", "starting_structure": "a calculated one from the Alexandria database"}, "ground_state": {"method": "r²SCAN+rVV10", "program": "our DFT code", "energy_above_hull_meV_per_atom": 0, "magnetic_order": "none"}, "run_times": {"this_property": ["Our DFT code, r²SCAN+rVV10 single point with Bader charges (12 atoms, 288 k-points): 45 s on 16 vCPUs (Intel Xeon)."]}}